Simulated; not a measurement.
{"material": "amorphous AlNbO₄ on monolayer WSe₂", "family": "amorphous insulators on monolayer channels", "design": {"channel": "WSe2", "host": "Nb", "guest": "Al", "share": 0.5, "nitrogen": 0}, "what": "one periodic stack of amorphous AlNbO₄ and monolayer WSe₂, with two interfaces", "formula": "Al21Nb21W12H8O88Se24", "method": "A stack is periodic, with one perfect trigonal prismatic sheet of 12 formula units between the two faces of a film of the insulator. The film was melted and quenched alone by the learned potential PET-MAD, with every mass set to 25 u, and four hydrogens on each face, which extra anions balance (two H₂O in an oxide). Restraints kept it within 21 Å, the anions apart, and each hydrogen on an anion near its face. That potential, with D3's dispersion, laid the sheet on the film and set the stack's height. Then r²SCAN+rVV10 relaxed its atoms for up to about eight steps at Γ, and r²SCAN at one other k-point lined up the sheet and the film's middle by the potentials at their atoms. The insulator's edges are medians over 6 cells of the glass alone, which PET-MAD quenched and r²SCAN relaxed. They are from PBE0 with 1/ε∞ of exact exchange, in one snapshot of PET-MAD's zero-point and 300 K vibrations. The sheet is cut from the 2H crystal, as r²SCAN+rVV10 relaxes that. Its edges are the free sheet's in HSE06, each moved as spin–orbit coupling moves r²SCAN's. The code is our DFT code, but for the crystal, the spin–orbit shifts and the glass's ε∞, which are VASP's.", "check_against_measurements": {"summary": "This method failed its check, against 20 barriers for holes by photoemission on MoS₂ and WS₂ of one or more layers. A change of insulator was 1.31 eV off (root mean square), where 0.5 was allowed and predicting no change gives 1.28. The values were 1.0 eV off, and the worst, one each of TiO₂ and ZnO, 2.5 eV. Three changes of channel on silica were 0.95 eV off, against 0.57. Six conduction edges by internal photoemission were from 0.4 eV too low to 1.4 eV too high. These figures are from before hydrogen was tethered to the anions in the melt. The channel's gap, which the barrier for electrons subtracts, is unchecked, as are the density, the permittivity and the bonds.", "properties": {}}, "caveats": ["The barriers rest on the dipoles of the film's faces, which the potential and the assumed amount of hydrogen set, and the standard errors leave that out. The potential feels no long-range field, and nothing keeps a film unpolarised. So a stack's barriers are for the film's middle, between faces whose own can differ by 2 eV. An insulator that is grown on a sheet may meet it quite differently, and its screening of the sheet's gap isn't included.", "A stack has a gap if r²SCAN gives it over 0.3 eV at its one k-point. The others are averaged in, and the mean is unsound if they are the majority.", "By our own rule, a cell is partly crystallised if its cations' strongest Bragg peak is over half a perfect crystal's. Glassy ones have 0.15 to 0.4 of it, and some lie between.", "The hybrid's gaps of these glasses can miss those of real films by about 2 eV either way. Silica's is 9.9 eV against a measured 8.9 (Afanas'ev and Stesmans, 2000).", "The quick quench leaves defects in some films, such as molecules of water, or silicon with under four anions."], "this_stack": {"electron_barrier_ev": -0.005, "hole_barrier_ev": 4.111, "r2scan_gap_at_one_k_point_ev": 1.344}, "mean_of_all_stacks": {"electron_barrier_ev": 0.143, "hole_barrier_ev": 3.961, "percent_with_a_gap": 93.75}, "partly_crystallised": false, "strongest_bragg_peak_of_the_cations": 0.307, "closest_pair_across_without_hydrogen": {"atoms": "Se–O", "angstrom": 2.9}, "hydrogens_on_no_anion": 0, "oxygens_with_two_or_more_hydrogens": 1, "quench_ps": 14.7, "structure_from_learned_potential": {"lattice_angstrom": [[11.424, 0.0, 0.0], [-5.712, 9.894, 0.0], [0.0, 0.0, 25.35]], "sites_fractional": [["W", 0.1649, 0.6549, 0.0685], ["Se", 0.8329, 0.3226, 0.0017], ["Se", 0.831, 0.3225, 0.1334], ["W", 0.3323, 0.9887, 0.069], ["Se", 0.9996, 0.6567, 0.0025], ["Se", 0.9976, 0.6542, 0.134], ["W", 0.164, 0.1547, 0.069], ["Se", 0.833, 0.8235, 0.0027], ["Se", 0.8305, 0.8231, 0.1339], ["W", 0.3317, 0.4904, 0.0684], ["Se", 0.9995, 0.1561, 0.003], ["Se", 0.9971, 0.1554, 0.1343], ["W", 0.4987, 0.8227, 0.0678], ["Se", 0.165, 0.4887, 0.003], ["Se", 0.165, 0.489, 0.1343], ["W", 0.4996, 0.323, 0.068], ["Se", 0.1649, 0.9871, 0.0047], ["Se", 0.1648, 0.9884, 0.1347], ["W", 0.6656, 0.6565, 0.0678], ["Se", 0.3308, 0.3222, 0.0037], ["Se", 0.3322, 0.3233, 0.1336], ["W", 0.8315, 0.99, 0.0681], ["Se", 0.4982, 0.6555, 0.0025], ["Se", 0.4993, 0.6569, 0.1336], ["W", 0.665, 0.1567, 0.0672], ["Se", 0.3313, 0.8219, 0.0028], ["Se", 0.3323, 0.8216, 0.134], ["W", 0.8324, 0.4891, 0.0674], ["Se", 0.4967, 0.1553, 0.0024], ["Se", 0.4999, 0.1572, 0.1337], ["W", 0.9978, 0.8214, 0.0691], ["Se", 0.6651, 0.4893, 0.002], ["Se", 0.6671, 0.4907, 0.1325], ["W", 0.9982, 0.3225, 0.0684], ["Se", 0.6654, 0.9893, 0.0019], ["Se", 0.6643, 0.9906, 0.1324], ["O", 0.5906, 0.0925, 0.5328], ["Al", 0.4846, 0.3895, 0.7101], ["Nb", 0.5877, 0.52, 0.2948], ["O", 0.1674, 0.6752, 0.589], ["Nb", 0.6142, 0.7917, 0.4036], ["Al", 0.8017, 0.8903, 0.4943], ["Al", 0.6027, 0.9553, 0.5051], ["Nb", 0.2726, 0.2146, 0.8589], ["Al", 0.5365, 0.0545, 0.3994], ["Nb", 0.7837, 0.026, 0.672], ["O", 0.3301, 0.2871, 0.5964], ["O", 0.9758, 0.244, 0.4337], ["O", 0.8265, 0.9211, 0.6256], ["O", 0.4348, 0.852, 0.5425], ["O", 0.4671, 0.3283, 0.7761], ["O", 0.7511, 0.9676, 0.2385], ["O", 0.8812, 0.1887, 0.6447], ["O", 0.4109, 0.9498, 0.3554], ["Nb", 0.8635, 0.3637, 0.6601], ["O", 0.7385, 0.5343, 0.5759], ["O", 0.5625, 0.3811, 0.6498], ["O", 0.4022, 0.1228, 0.8464], ["O", 0.9573, 0.6566, 0.789], ["O", 0.0786, 0.2526, 0.5328], ["Al", 0.6561, 0.8858, 0.7801], ["O", 0.8079, 0.8927, 0.424], ["O", 0.9275, 0.4055, 0.748], ["O", 0.4278, 0.4683, 0.3278], ["O", 0.9599, 0.7536, 0.6035], ["O", 0.7945, 0.0367, 0.5116], ["O", 0.7093, 0.4917, 0.3336], ["O", 0.4669, 0.6382, 0.5856], ["O", 0.4474, 0.5216, 0.712], ["O", 0.8553, 0.5196, 0.666], ["Al", 0.1357, 0.4918, 0.3298], ["Al", 0.2404, 0.2883, 0.5407], ["Al", 0.7171, 0.8491, 0.2866], ["O", 0.4195, 0.125, 0.6076], ["O", 0.3397, 0.6534, 0.6655], ["O", 0.7465, 0.6406, 0.4778], ["O", 0.2695, 0.1642, 0.5066], ["O", 0.1629, 0.5519, 0.8029], ["Nb", 0.4187, 0.9862, 0.8148], ["O", 0.5685, 0.9413, 0.4361], ["Al", 0.3806, 0.4621, 0.3947], ["Nb", 0.8057, 0.6701, 0.7667], ["O", 0.0768, 0.983, 0.4505], ["O", 0.4507, 0.6275, 0.4267], ["O", 0.8327, 0.2921, 0.4931], ["O", 0.5595, 0.3101, 0.5248], ["O", 0.4589, 0.3481, 0.8864], ["O", 0.3275, 0.8248, 0.8504], ["O", 0.7579, 0.3107, 0.5976], ["Al", 0.0432, 0.5791, 0.7624], ["O", 0.9679, 0.4103, 0.3565], ["Nb", 0.7513, 0.5777, 0.4058], ["O", 0.6129, 0.8575, 0.338], ["O", 0.9909, 0.0549, 0.6948], ["Nb", 0.1886, 0.7275, 0.5206], ["O", 0.7454, 0.9525, 0.8524], ["Nb", 0.4691, 0.9799, 0.5984], ["O", 0.658, 0.6679, 0.3701], ["O", 0.3362, 0.8839, 0.6467], ["O", 0.7477, 0.7882, 0.7877], ["Al", 0.4926, 0.3026, 0.59], ["O", 0.2035, 0.8959, 0.5289], ["O", 0.6135, 0.8335, 0.7089], ["O", 0.72, 0.2242, 0.7089], ["Al", 0.9287, 0.2065, 0.5026], ["O", 0.5344, 0.3877, 0.2411], ["O", 0.9238, 0.867, 0.5254], ["O", 0.2237, 0.7774, 0.4391], ["O", 0.4677, 0.1489, 0.4307], ["O", 0.1906, 0.6656, 0.3332], ["Al", 0.1033, 0.3704, 0.8079], ["O", 0.2141, 0.3416, 0.8478], ["Al", 0.7172, 0.5408, 0.6488], ["O", 0.7923, 0.0545, 0.7497], ["Nb", 0.5113, 0.6698, 0.6678], ["O", 0.2674, 0.6087, 0.5046], ["Nb", 0.0035, 0.9373, 0.385], ["O", 0.312, 0.2315, 0.6926], ["Nb", 0.7851, 0.2235, 0.7775], ["O", 0.3261, 0.5972, 0.8961], ["O", 0.9316, 0.257, 0.8235], ["O", 0.4784, 0.7314, 0.8006], ["O", 0.0524, 0.1124, 0.3626], ["O", 0.7916, 0.4412, 0.4274], ["O", 0.049, 0.4468, 0.6499], ["O", 0.14, 0.914, 0.3514], ["O", 0.7014, 0.1788, 0.3811], ["O", 0.3258, 0.9505, 0.7533], ["O", 0.1447, 0.4484, 0.2659], ["O", 0.7021, 0.5435, 0.8316], ["O", 0.6891, 0.2804, 0.8235], ["O", 0.1156, 0.036, 0.5907], ["Al", 0.1209, 0.9921, 0.5212], ["O", 0.2079, 0.4293, 0.3761], ["Al", 0.2288, 0.8671, 0.699], ["O", 0.174, 0.1189, 0.9103], ["Nb", 0.8526, 0.3194, 0.4101], ["Al", 0.1773, 0.6141, 0.6517], ["Nb", 0.1481, 0.1657, 0.7319], ["O", 0.1363, 0.6888, 0.7078], ["O", 0.1668, 0.1028, 0.7968], ["O", 0.6178, 0.995, 0.6319], ["Al", 0.1211, 0.26, 0.4001], ["O", 0.3785, 0.4356, 0.5097], ["Nb", 0.5803, 0.365, 0.833], ["O", 0.6496, 0.6852, 0.2613], ["Al", 0.3195, 0.6695, 0.838], ["Al", 0.2651, 0.1213, 0.6312], ["O", 0.133, 0.3121, 0.747], ["Nb", 0.4319, 0.6208, 0.5161], ["Nb", 0.8674, 0.668, 0.5362], ["O", 0.1667, 0.9731, 0.6773], ["O", 0.5299, 0.4332, 0.423], ["O", 0.5937, 0.0165, 0.7985], ["O", 0.663, 0.6594, 0.6439], ["Nb", 0.2342, 0.8207, 0.3699], ["O", 0.881, 0.8956, 0.3129], ["Nb", 0.4291, 0.2702, 0.4612], ["O", 0.9939, 0.6266, 0.5076], ["O", 0.6174, 0.7946, 0.4978], ["O", 0.9135, 0.7266, 0.3924], ["O", 0.9079, 0.7843, 0.706], ["Al", 0.6961, 0.2675, 0.5342], ["O", 0.2838, 0.2889, 0.4204], ["O", 0.6785, 0.5267, 0.7261], ["Nb", 0.9718, 0.8922, 0.6451], ["H", 0.7311, 0.0387, 0.2437], ["H", 0.1788, 0.3882, 0.2594], ["H", 0.9401, 0.9793, 0.2947], ["H", 0.4593, 0.354, 0.2168], ["H", 0.3057, 0.5049, 0.8944], ["H", 0.8114, 0.0488, 0.8531], ["H", 0.4797, 0.656, 0.7834], ["H", 0.7975, 0.9069, 0.8552]]}, "structure_after_r2scan": {"lattice_angstrom": [[11.424, 0.0, 0.0], [-5.712, 9.894, 0.0], [0.0, 0.0, 25.35]], "sites_fractional": [["W", 0.1704, 0.6225, 0.0658], ["Se", 0.8382, 0.2896, 0.9996], ["Se", 0.8365, 0.2889, 0.1319], ["W", 0.3376, 0.9557, 0.0663], ["Se", 0.0045, 0.6236, 0.9998], ["Se", 0.0041, 0.622, 0.132], ["W", 0.1693, 0.1212, 0.0666], ["Se", 0.838, 0.79, 0.0001], ["Se", 0.8365, 0.7898, 0.1321], ["W", 0.3373, 0.4576, 0.0661], ["Se", 0.004, 0.1229, 0.0006], ["Se", 0.0028, 0.122, 0.1324], ["W", 0.5025, 0.7881, 0.0649], ["Se", 0.1695, 0.4549, 0.0001], ["Se", 0.1703, 0.4564, 0.132], ["W", 0.5052, 0.29, 0.066], ["Se", 0.1705, 0.9548, 0.001], ["Se", 0.1706, 0.9551, 0.1325], ["W", 0.6706, 0.6233, 0.0657], ["Se", 0.3366, 0.2893, 0.0016], ["Se", 0.3375, 0.2901, 0.1317], ["W", 0.8373, 0.9565, 0.066], ["Se", 0.5038, 0.6217, 0.9994], ["Se", 0.5042, 0.6238, 0.1317], ["W", 0.6703, 0.1235, 0.0653], ["Se", 0.3362, 0.7896, 0.9995], ["Se", 0.3374, 0.7885, 0.1317], ["W", 0.8385, 0.4564, 0.0655], ["Se", 0.5029, 0.1228, 0.9997], ["Se", 0.5049, 0.1232, 0.1319], ["W", 0.0037, 0.7888, 0.0665], ["Se", 0.6714, 0.4565, 0.9998], ["Se", 0.6731, 0.4577, 0.131], ["W", 0.0037, 0.289, 0.0664], ["Se", 0.6706, 0.9562, 0.9996], ["Se", 0.6682, 0.9553, 0.1303], ["O", 0.5898, 0.1034, 0.5331], ["Al", 0.4879, 0.4038, 0.7096], ["Nb", 0.5893, 0.5343, 0.2959], ["O", 0.1662, 0.6835, 0.5882], ["Nb", 0.6138, 0.8057, 0.4034], ["Al", 0.7976, 0.8942, 0.4951], ["Al", 0.6017, 0.9664, 0.5049], ["Nb", 0.2701, 0.2146, 0.8609], ["Al", 0.5388, 0.0709, 0.3998], ["Nb", 0.7854, 0.0465, 0.6744], ["O", 0.3304, 0.2971, 0.597], ["O", 0.9744, 0.2568, 0.4354], ["O", 0.8186, 0.9296, 0.6284], ["O", 0.4305, 0.8627, 0.5413], ["O", 0.4734, 0.3394, 0.7745], ["O", 0.7808, 0.0003, 0.2451], ["O", 0.8885, 0.1965, 0.638], ["O", 0.4151, 0.969, 0.3546], ["Nb", 0.8679, 0.3687, 0.6605], ["O", 0.7442, 0.5376, 0.5748], ["O", 0.564, 0.3906, 0.6499], ["O", 0.4052, 0.1308, 0.8439], ["O", 0.9611, 0.6656, 0.7873], ["O", 0.0775, 0.2599, 0.5334], ["Al", 0.6526, 0.8856, 0.7803], ["O", 0.8064, 0.9048, 0.4245], ["O", 0.9214, 0.4089, 0.7452], ["O", 0.4291, 0.4798, 0.3291], ["O", 0.9562, 0.7628, 0.6042], ["O", 0.792, 0.0439, 0.5115], ["O", 0.7079, 0.5028, 0.3374], ["O", 0.47, 0.6542, 0.5839], ["O", 0.453, 0.5376, 0.7107], ["O", 0.8569, 0.5238, 0.6652], ["Al", 0.1327, 0.5063, 0.3327], ["Al", 0.2398, 0.2988, 0.542], ["Al", 0.7204, 0.866, 0.2869], ["O", 0.4181, 0.1344, 0.6087], ["O", 0.3428, 0.6636, 0.6644], ["O", 0.7462, 0.6642, 0.4807], ["O", 0.2684, 0.175, 0.5075], ["O", 0.1611, 0.5568, 0.8024], ["Nb", 0.4204, 0.9929, 0.8128], ["O", 0.5675, 0.9552, 0.436], ["Al", 0.3796, 0.4741, 0.3952], ["Nb", 0.8065, 0.6762, 0.7675], ["O", 0.0739, 0.9927, 0.4526], ["O", 0.4485, 0.64, 0.4271], ["O", 0.8349, 0.3042, 0.497], ["O", 0.5569, 0.3191, 0.5257], ["O", 0.4582, 0.3516, 0.8856], ["O", 0.3262, 0.8319, 0.8477], ["O", 0.749, 0.3122, 0.6011], ["Al", 0.0417, 0.5824, 0.7611], ["O", 0.9708, 0.4386, 0.3642], ["Nb", 0.7474, 0.5875, 0.4078], ["O", 0.6116, 0.869, 0.338], ["O", 0.991, 0.0688, 0.6942], ["Nb", 0.1912, 0.7429, 0.5206], ["O", 0.6968, 0.9138, 0.8573], ["Nb", 0.4669, 0.9889, 0.5983], ["O", 0.6563, 0.6797, 0.3723], ["O", 0.3307, 0.8914, 0.6451], ["O", 0.7463, 0.7919, 0.7883], ["Al", 0.4915, 0.3106, 0.5909], ["O", 0.2047, 0.9101, 0.5311], ["O", 0.6183, 0.845, 0.7082], ["O", 0.7321, 0.2058, 0.7056], ["Al", 0.9265, 0.2139, 0.5042], ["O", 0.5378, 0.4045, 0.2427], ["O", 0.9239, 0.8813, 0.5284], ["O", 0.2333, 0.7982, 0.4399], ["O", 0.466, 0.1615, 0.4314], ["O", 0.1994, 0.6825, 0.3348], ["Al", 0.1089, 0.3788, 0.8114], ["O", 0.2104, 0.3415, 0.8517], ["Al", 0.721, 0.5485, 0.6479], ["O", 0.8008, 0.0572, 0.7541], ["Nb", 0.517, 0.6843, 0.6652], ["O", 0.2649, 0.6182, 0.5042], ["Nb", 0.0018, 0.9484, 0.3866], ["O", 0.3131, 0.2431, 0.6929], ["Nb", 0.7887, 0.223, 0.7792], ["O", 0.3341, 0.6097, 0.8938], ["O", 0.9341, 0.2731, 0.8244], ["O", 0.4698, 0.7334, 0.7947], ["O", 0.0525, 0.1238, 0.365], ["O", 0.7838, 0.4524, 0.4355], ["O", 0.0527, 0.4549, 0.6489], ["O", 0.1372, 0.9221, 0.3534], ["O", 0.704, 0.1981, 0.3838], ["O", 0.3322, 0.9602, 0.7503], ["O", 0.1227, 0.456, 0.269], ["O", 0.7041, 0.5454, 0.8294], ["O", 0.6848, 0.2793, 0.8195], ["O", 0.1143, 0.0473, 0.5924], ["Al", 0.118, 0.0029, 0.523], ["O", 0.2065, 0.4413, 0.3772], ["Al", 0.225, 0.8744, 0.6984], ["O", 0.1711, 0.1069, 0.9091], ["Nb", 0.8527, 0.3369, 0.415], ["Al", 0.1798, 0.624, 0.6506], ["Nb", 0.1495, 0.1741, 0.7325], ["O", 0.1367, 0.6953, 0.7071], ["O", 0.1701, 0.1102, 0.7962], ["O", 0.6142, 0.9993, 0.6311], ["Al", 0.1195, 0.2728, 0.4014], ["O", 0.3765, 0.4458, 0.5103], ["Nb", 0.5789, 0.3672, 0.8328], ["O", 0.6484, 0.6998, 0.2637], ["Al", 0.3194, 0.6764, 0.8361], ["Al", 0.2639, 0.1306, 0.6325], ["O", 0.1352, 0.3199, 0.75], ["Nb", 0.4297, 0.6313, 0.5145], ["Nb", 0.8683, 0.6796, 0.5369], ["O", 0.1636, 0.9833, 0.6788], ["O", 0.5284, 0.4475, 0.4252], ["O", 0.5961, 0.021, 0.7976], ["O", 0.6638, 0.6653, 0.6408], ["Nb", 0.2403, 0.8377, 0.3703], ["O", 0.881, 0.9061, 0.3156], ["Nb", 0.4274, 0.2821, 0.4625], ["O", 0.998, 0.6455, 0.5058], ["O", 0.6131, 0.806, 0.4972], ["O", 0.9095, 0.7364, 0.3951], ["O", 0.9055, 0.7945, 0.7058], ["Al", 0.6954, 0.2785, 0.5365], ["O", 0.2827, 0.301, 0.4216], ["O", 0.6828, 0.5386, 0.7242], ["Nb", 0.9651, 0.9033, 0.6454], ["H", 0.7308, 0.0387, 0.23], ["H", 0.1342, 0.3834, 0.2567], ["H", 0.9374, 0.991, 0.2973], ["H", 0.4678, 0.367, 0.216], ["H", 0.3208, 0.5199, 0.8959], ["H", 0.7282, 0.9954, 0.8776], ["H", 0.464, 0.6586, 0.7742], ["H", 0.7493, 0.8718, 0.8667]]}, "definitions": "The barrier for holes is the channel's valence edge less the insulator's, and that for electrons is the insulator's conduction edge less the channel's. By our own rule, the glass's valence edge passes over one filled level for every 20 anions, which in oxides usually puts it 0.2 to 0.7 eV under the highest, and with nitrogen can put it further. Its conduction edge passes over up to as many empty levels that are spread over fewer than ten atoms.", "run_times": ["r²SCAN and HSE06 on the channel in our DFT code, 2 runs (3 to 12 atoms): 24 to 45 s each on 16 vCPUs (AMD EPYC, Intel Xeon).", "melt, quench and vibrations of the glass with PET-MAD, 6 runs (108 atoms): 1,263 to 2,820 s each on 4 vCPUs (AMD EPYC, Intel Xeon).", "r²SCAN relaxation of the glass in our DFT code, 6 runs (108 atoms): 169 to 514 s each on 16 vCPUs (AMD EPYC, Intel Xeon).", "levels of the glass in our DFT code, once with HSE06 and twice with dielectric-dependent PBE0, 6 runs (108 atoms): 266 to 486 s each on 16 vCPUs (AMD EPYC, Intel Xeon).", "melt and quench of the film with PET-MAD, 16 runs (138 atoms): 1,612 to 2,773 s each on 4 vCPUs (AMD EPYC).", "relaxation of the sheet on the film with PET-MAD and D3, 16 runs (174 atoms): 408 to 718 s each on 4 vCPUs (AMD EPYC).", "r²SCAN+rVV10 relaxation of the stack in our DFT code, 16 runs (174 atoms): 78 to 182 s each on 16 vCPUs (AMD EPYC)."]}